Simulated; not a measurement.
{"formula": "Ca2AlRhO5", "space_group": "Cmc2_1", "property": "orbital make-up of the electronic states", "method": {"name": "r²SCAN, with Löwdin's projections of the states", "program": "our DFT code", "known_error": "In our tests on 61 crystals, our DFT code and VASP agreed within 0.05 eV on a centre and 1 point on a share nine times in ten, but another choice of orbitals often changes a share by 10 to 60% of itself, and typically moves a centre by 0.1 eV, or by 0.3 for an early metal's d and 0.7 for a metal's p."}, "notes": ["Our DFT code projects the states on free atoms' orbitals, made orthogonal by Löwdin's method, and our own script averages over energy, so counts and shares are approximate.", "A shell's centre is the mean energy of the middle 80% of its filled states, over all its element's atoms, and its marks are the means around their 10% and 90% points. Its count includes its share of the bonds, so a formally empty shell has one too.", "What a shell has below the lowest energy that is counted, as in the 2s bands of N, O and F, is left out, so its count can be short.", "Energies are from the valence-band top, and states are counted down to −12 eV. A shell may have gaps between its marks, so its centre is a mean and needn't be a level. Weight in a distant band can pull a mark far out, and the centre too.", "The shares of the highest filled and the lowest empty state are means over any states that are degenerate with them. Those within 0.3 eV can differ, since a flatter band nearby can outweigh that state.", "The rest of the states lies in shells that aren't named, such as most elements' outer s, or in no orbital, as between the atoms. Most metals' empty p shells aren't projected on, so their neighbours' counts and shares take in part of that weight.", "The empty d shell of Ca is projected on for the shares, and not for the counts.", "The d shell of Ca is wide enough to take in part of the neighbours' states, so its weight in the filled states can be too high.", "The remaining notes are on the crystal's structure and ground state.", "In our tests on compounds of Rh, Ir, Pd, Pt or Au with oxygen or a halogen, the gap in r²SCAN was typically 30 to 50% narrower than HSE06's, which may itself be too wide."], "structure": {"cell": {"a": 3.201, "b": 12.64, "c": 10.121}, "sites": [["Ca", "4a", 0, 0.0968, 0], ["Ca", "4a", 0, 0.1476, 0.3717], ["Al", "4a", 0, 0.47, 0.2252], ["Rh", "4a", 0, 0.2164, 0.6502], ["O", "4a", 0, 0.0559, 0.6457], ["O", "4a", 0, 0.2743, 0.0187], ["O", "4a", 0, 0.3163, 0.2735], ["O", "4a", 0, 0.3845, 0.6722], ["O", "4a", 0, 0.4938, 0.8929]], "relaxed_in": "r²SCAN", "starting_structure": "a calculated one from the Alexandria database"}, "values": {"filled_shells": {"Al 3p": {"electrons_per_atom": 0.7, "centre_eV": -5.1, "lower_mark_eV": -6.6, "upper_mark_eV": -2.8}, "Rh 4d": {"electrons_per_atom": 7.4, "centre_eV": -2.36, "lower_mark_eV": -5.9, "upper_mark_eV": -0.2}, "O 2p": {"electrons_per_atom": 5.2, "centre_eV": -3.69, "lower_mark_eV": -6.1, "upper_mark_eV": -1.6}}, "shares_within_0.3_eV_of_the_valence_band_top_percent": {"Rh 4d": 60, "O 2p": 36, "Ca 3d": 1, "the rest": 2}, "shares_within_0.3_eV_of_the_conduction_band_bottom_percent": {"Rh 4d": 59, "O 2p": 26, "Ca 3d": 5, "Al 3p": 1, "the rest": 10}, "shares_of_the_highest_filled_state_percent": {"Rh 4d": 56, "O 2p": 41, "Ca 3d": 1, "the rest": 2}, "shares_of_the_lowest_empty_state_percent": {"Rh 4d": 60, "O 2p": 21, "Ca 3d": 8, "the rest": 11}}, "ground_state": {"method": "r²SCAN", "program": "our DFT code", "energy_above_hull_meV_per_atom": 33, "magnetic_order": "none"}, "run_times": {"this_property": ["Our DFT code, r²SCAN single point with density of states, 2 runs (18 atoms, 192 k-points, 1,944-point k-mesh for the density of states): 61 to 71 s each on 16 vCPUs (AMD EPYC).", "Of these, the runs added for the analysis of the shells (methods run: r²SCAN) used 19 vCPU-minutes.", "Of these, the runs added for the analysis of the band edges (methods run: r²SCAN) used 16 vCPU-minutes.", "A calculation may also rest on runs that weren't added for it."]}}